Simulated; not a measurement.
{"formula": "MgIr3In2", "space_group": "P4/mmm", "property": "electric field gradients and quadrupole couplings", "method": {"name": "r²SCAN", "program": "dft", "known_error": "These runs use's own PAW data, which differ from the ground state's."}, "notes": ["The gradients are for atoms at rest. Vzz is the tensor's principal value of largest size. A coupling is the size of eQVzz/h, for the isotope's tabulated quadrupole moment Q (Stone, IAEA, INDC(NDS)-0833, 2021). A site's number counts its element's sites in the structure's order.", "Spin–orbit coupling is left out, which can move the gradients at and beside Ir and In. In our tests it moved some heavy elements' by next to nothing, and Bi's in Bi₂Se₃ by over half."], "caution": "Some of these results are doubtful; see the notes after them.", "values": {"sites": {"Mg": {"Vzz_1e21_V_per_m2": 0.32, "asymmetry": 0.0, "isotope": "25Mg", "quadrupole_coupling_size_MHz": 1.54, "highest_NQR_line_MHz": 0.461}, "Ir1": {"Vzz_1e21_V_per_m2": -2.47, "asymmetry": 0.0, "Vzz_axis": "along c", "isotope": "191Ir", "quadrupole_coupling_size_MHz": 48.7, "highest_NQR_line_MHz": 24.4}, "Ir2": {"Vzz_1e21_V_per_m2": -1.99, "asymmetry": 0.0, "Vzz_axis": "along c (towards a neighbouring Ir)", "isotope": "191Ir", "quadrupole_coupling_size_MHz": 39.2, "highest_NQR_line_MHz": 19.6}, "In": {"Vzz_1e21_V_per_m2": -0.97, "asymmetry": 0.0, "isotope": "115In", "quadrupole_coupling_size_MHz": 18.1, "highest_NQR_line_MHz": 3.01}}}, "structure": {"cell": {"a": 3.188, "c": 9.474}, "sites": [["Mg", "1a", 0, 0, 0], ["Ir", "1d", 0.5, 0.5, 0.5], ["Ir", "2h", 0.5, 0.5, 0.1599], ["In", "2g", 0, 0, 0.3258]], "relaxed_in": "r²SCAN", "starting_structure": "a guess, made by putting other elements into a known structure and scaling its cell"}, "ground_state": {"method": "r²SCAN", "program": "dft", "energy_above_hull_meV_per_atom": 49, "magnetic_order": "none"}, "notes_on_the_results": {"notes": ["At Ir1, a coarser mesh of k-points changes the gradient by 9%.", "At Ir2, a coarser mesh of k-points changes the gradient by 16%.", "By Löwdin's projections in the DFT code, Ir1's d orbitals hold 8.25 electrons, and dxy + dx²−y² − (dxz + dyz)/2 − dz² is −0.01, with z along the axis of Vzz; Ir2's d orbitals hold 8.39 electrons, and dxy + dx²−y² − (dxz + dyz)/2 − dz² is −0.01, with z along the axis of Vzz. These counts move charge from anions to cations, so they compare only between sites with like neighbours, and to about 0.03 electron. A positive imbalance makes Vzz more positive, but uneven p orbitals, which aren't counted, often outweigh it.", "The gradient at Ir1 and Ir2 is less sure than the known error says.", "At Mg and In, a coarser mesh of k-points may change the gradient by up to a quarter, or by 0.04 × 10²¹ V/m² where it is small."]}, "run_times": {"this_property": ["r²SCAN single point with electric field gradients (6 atoms, 3,888 k-points): 1.8 min on 4 vCPUs (Intel Xeon).", "r²SCAN single point with electric field gradients on a coarser k-mesh as a check (6 atoms, 1,960 k-points): 31 s on 4 vCPUs (Intel Xeon).", "r²SCAN single point (6 atoms, 968 k-points): 15 s on 4 vCPUs (AMD EPYC).", "Together these used 10 vCPU-minutes."]}}